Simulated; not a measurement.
{"formula": "Mn2As", "space_group": "P4/nmm", "property": "magnetocrystalline anisotropy and orbital moments", "method": {"name": "r²SCAN with spin–orbit coupling, in the projected form, by second variation, summed by tetrahedra", "program": "dft", "known_error": "On 20 ferromagnetic metals in our tests, given their measured structures and orders, it had the measured easy direction for 16 and the anisotropy constant within a factor of two for 10, but another order can reverse its sign. r²SCAN has no unique form for spins that can tilt. On 60 random magnets with small cells, in the DFT code but with smearing, older PAW data and coarser k-meshes, the spin–orbit part in its multicollinear form, which we trust less, differed from the projected form's by a median of 21%, and had the other sign for 6. In the projected form, second variation came within 10% of self-consistent runs for 56 of the 58 of those that had both."}, "notes": ["The anisotropy is for 0 K, and includes the dipolar energy. We haven't tested the orbital moments against measurements.", "The remaining notes are on the crystal's structure and ground state.", "r²SCAN can give a metal moments that are too large, or that the real one lacks, and can choose the wrong order.", "r²SCAN's large moments on Mn made several metals' volumes over 5% too large in our tests."], "caution": "The crystal's structure or ground state is in some doubt; see the notes after the results.", "structure": {"origin_choice": 2, "cell": {"a": 3.868, "c": 6.293}, "sites": [["Mn", "2a", 0.75, 0.25, 0], ["Mn", "2c", 0.25, 0.25, 0.328], ["As", "2c", 0.25, 0.25, 0.7322]], "relaxed_in": "r²SCAN", "starting_structure": "a measured one from the Crystallography Open Database"}, "values": {"anisotropy_constant_MJ_per_m3": -0.32, "anisotropy_energy_meV_per_magnetic_atom": -0.047, "easy_plane_at_right_angles_to": "c", "direction_is_clear_of_the_k_point_error": true, "orbital_moments_μB": {"spins along c": {"Mn1": 0.026, "Mn2": 0.018}, "spins along a": {"Mn1": 0.017, "Mn2": 0.012}}}, "measured": ["The measured direction of the moments is in the basal plane (quoted by Karigerasi et al., arXiv:2008.01776, 2020).", "A measured direction is that of the real order, which may not be the calculated one, and can change with temperature."], "ground_state": {"method": "r²SCAN", "program": "dft", "energy_above_hull_meV_per_atom": 0, "magnetic_order": "antiferromagnetic", "kind_of_order_is_decided_in_this_method": false}, "notes_on_the_results": {"notes": ["In the calculated order, spins are parallel out to 2.73 Å, and opposed in all of the Mn1–Mn2 pairs at 2.83 Å and in all of the Mn2–Mn2 pairs at 3.49 Å. An element's sites are numbered as they come in the structure. The real crystal's pattern can be another.", "Spin–orbit coupling is added to the collinear state by second variation. In r²SCAN the spin moments within atomic spheres are Mn1 ±3.36, Mn2 ±3.99, As ±0.04 μB.", "The spins lie in the plane at right angles to c. Along c they cost 0.047 meV per magnetic atom more, so K = −0.319 MJ/m³, to within about 0.010 from the k-points and how they are summed.", "In meV per magnetic atom, the energy along a less that along c is made of +0.059 from spin–orbit coupling in second variation with smearing, +0.002 from removing the smearing and −0.108 from the dipolar fields between the atoms (without a sample's shape). Half the change in each element's spin–orbit energy is Mn +0.058, As +0.001. That splits what two elements cause together equally between them, and would add up to the first part if second order were exact.", "Orbital moments are means over a site's atoms, projected on orthogonalised (Löwdin) atomic orbitals, in second variation, and positive where parallel to the atom's spin.", "The dipolar part is summed over the spin density of the run without spin–orbit coupling. It leaves out each atom's field on itself, taking an atom to be all the points that lie nearest to it. With touching spheres as the atoms, it would be −0.106 meV per magnetic atom, in place of −0.108.", "In its projected form, r²SCAN sees the spin density only along the direction that is being tested, so a tilt of the spins away from that direction has no exchange field.", "The finest k-mesh has 1,600 points. The directions' energies are summed on it by tetrahedra, which have no smearing but converge more slowly with the k-mesh. The density, the spin and orbital moments and the elements' shares have a Gaussian smearing of 0.1 eV. The PAW data and the cutoff, of 528 eV, are the defaults of the DFT code.", "The remaining notes are on the crystal's structure and ground state.", "Its volume ends 6% larger than in the measured structure from which it began, which is beyond the usual error.", "The magnetic order is undecided, since the lowest states are too close to rank with confidence."]}, "run_times": {"this_property": ["r²SCAN single point (12 atoms, 200 k-points, spin-polarised): 16 s on 4 vCPUs (Intel Xeon).", "NumPy and SciPy, dipolar sum over the spin density: 4 s on 4 vCPUs (Intel Xeon).", "r²SCAN single point with force-theorem magnetic anisotropy, continued from the converged state (12 atoms, 200 k-points, 1,600-point k-mesh for the non-self-consistent bands, spin-polarised): 2.8 min on 4 vCPUs (Intel Xeon).", "Together these used 12 vCPU-minutes."]}}